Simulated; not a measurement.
{"formula": "Bi2FeSnO6", "space_group": "P2_1/c", "property": "dielectric response", "method": {"name": "r²SCAN+U (U = 2.5 eV on Fe) finite displacements for the vibrations and the Born charges, by forces and Berry phases, and HSE06 perturbation theory for the electronic permittivity, at 0 K, in its magnetic order", "program": "dft", "known_error": "In our tests of this method on magnetic insulators in which HSE06 gave a value, most of them with a U, the electronic permittivity was typically 5% from the measured one (12 crystals, whose mean errors reached 10%), and the static one typically 7% (15, many measured at room temperature, whose mean errors reached 21%)."}, "notes": ["Perturbation theory here doesn't take r²SCAN with spin, so the electronic permittivity is HSE06's, on the same structure.", "The indices and the reflectance, at normal incidence, hold well below the gap and above the vibrations, and the polarisability is by Clausius and Mossotti's relation. A single permittivity is a mean over directions, and the single index and the reflectance follow from the mean electronic permittivity. The principal indices are listed lowest first, and the birefringence is their spread.", "Tensors have x along a and y in the plane of a and b, and a Born tensor is that of the atom at its site's listed position, with a row for each direction of the field. An element's sites are numbered in the structure's order.", "The listed frequencies are harmonic, at Γ and transverse, with each degenerate set given once. Stability away from Γ wasn't calculated.", "The values leave out spin–orbit coupling.", "The remaining notes are on the crystal's structure and ground state.", "In our tests on oxides, the gap in r²SCAN with a U missed measured ones by 0.5 eV on average, and was about as often too wide as too narrow.", "With spin–orbit coupling a gap in r²SCAN+U is usually too narrow, so it needn't be nearer the real one than the gap without.", "r²SCAN+U can choose the wrong magnetic order, or give one to a crystal that really has none."], "structure": {"cell": {"a": 5.539, "b": 6.016, "c": 9.507, "beta": 124.6}, "sites": [["Bi", "4e", 0.2384, 0.0469, 0.7502], ["Fe", "2a", 0, 0, 0], ["Sn", "2d", 0.5, 0, 0.5], ["O", "4e", 0.1348, 0.1723, 0.453], ["O", "4e", 0.279, 0.7004, 0.4451], ["O", "4e", 0.3681, 0.0389, 0.2476]], "relaxed_in": "r²SCAN+U (U = 2.5 eV on Fe)", "starting_structure": "a calculated one from the Alexandria database"}, "values": {"static_permittivity": 86.0, "electronic_permittivity": 5.58, "ionic_permittivity": 80.4, "refractive_index": 2.36, "principal_refractive_indices": [2.319, 2.382, 2.387], "birefringence": 0.068, "reflectance_below_the_gap": 0.164, "electronic_polarisability_Å3_per_formula_unit": 18.8, "static_permittivity_tensor": [[34.2, 0, 17.1], [0, 31.9, 0], [17.1, 0, 192]], "electronic_permittivity_tensor": [[5.7, 0, 0], [0, 5.38, 0], [0, 0, 5.67]], "born_charges_e": [{"site": "Bi", "mean": 4.79, "tensor": [[4.79, 0.62, 0.09], [0.06, 4.51, -0.16], [-0.04, -0.09, 5.07]]}, {"site": "Fe", "mean": 2.44, "tensor": [[2.26, -0.02, 0.49], [0.21, 2.47, 0.2], [0.14, 0.07, 2.6]]}, {"site": "Sn", "mean": 4.22, "tensor": [[4.34, -0.14, -0.41], [0.67, 4.26, -0.18], [0.44, -0.02, 4.07]]}, {"site": "O1", "mean": -2.74, "tensor": [[-2.58, -0.29, -0.07], [-0.35, -2.56, -0.16], [-0.07, -0.32, -3.07]]}, {"site": "O2", "mean": -2.73, "tensor": [[-2.31, 0.31, -0.23], [0.21, -3.03, -0.34], [-0.24, -0.47, -2.86]]}, {"site": "O3", "mean": -2.65, "tensor": [[-3.19, 0.73, 0.16], [0.79, -2.28, 0.02], [0.06, 0.04, -2.48]]}], "infrared_active_frequencies_cm-1": [52, 59, 73, 77, 131, 138, 139, 139, 146, 174, 174, 198, 203, 212, 212, 226, 236, 252, 259, 260, 287, 323, 343, 369, 394, 447, 450, 491, 491, 515, 533, 540, 543], "permittivity_that_each_adds": [56.7, 0.63, 0.06, 2.28, 2.62, 2.97, 0.73, 1.2, 0.25, 0.54, 2.28, 0.7, 1.1, 0.04, 1.74, 0.71, 0.01, 0.2, 0.06, 2.31, 0.09, 0.06, 1.15, 1.17, 0.07, 0.11, 0.03, 0.08, 0.07, 0.15, 0.14, 0.09, 0.05], "other_optical_frequencies_cm-1": [68, 77, 79, 109, 110, 127, 216, 226, 251, 259, 269, 274, 325, 335, 380, 382, 397, 398, 421, 441, 490, 541, 594, 595], "highest_polar_longitudinal_frequency_cm-1": 616}, "ground_state": {"method": "r²SCAN+U", "program": "dft", "energy_above_hull_meV_per_atom": 63, "magnetic_order": "antiferromagnetic"}, "notes_on_the_results": {"notes": ["Of the 80.4 that the ions add to the mean permittivity, 56.7 comes from the vibration at 52 cm⁻¹ (kinetic energy 52% O, 30% Bi and 16% Sn). The polar vibrations' mean frequency, weighted by what each adds and taken over inverse squares, is 60 cm⁻¹.", "The lowest optical vibration's kinetic energy is 52% O, 30% Bi and 16% Sn, and the highest one's 100% O.", "The structure's symmetry forbids piezoelectricity.", "For comparison, the crystal was relaxed again and calculated wholly in PBEsol, with a U of 3.5 eV on Fe. Its volume there is 0.9% smaller. Its gap on the k-mesh is then 2.32 eV. That gives a mean electronic permittivity of 6.71 and no firm static one, with the lowest vibration at 47 cm⁻¹. That relaxation, and any run in PBEsol with phonons or Berry phases, count in this record's times, but not in its values."]}, "run_times": {"this_property": ["r²SCAN+U finite-difference Γ-point phonons with their ground state (20 atoms, 60 k-points, spin-polarised): 39 min on 16 vCPUs (Intel Xeon).", "r²SCAN+U single point with Berry-phase polarisation, 31 runs (20 atoms, 120 k-points, spin-polarised): 16 s to 2.1 min each on 16 vCPUs, summing to 33 min.", "HSE06 single point (20 atoms, 24 k-points, spin-polarised): 9.9 min on 16 vCPUs (Intel Xeon).", "HSE06 DFPT permittivity and Born charges with their ground state (20 atoms, 24 k-points, further k-points of its own for the field's response, spin-polarised): 11 min on 32 vCPUs (Intel Xeon).", "PBEsol+U single point, 4 runs (20 atoms, spin-polarised): from 15 s (24 k-points, light settings) to 30 s (36 k-points) on 4 vCPUs (Intel Xeon), summing to 88 s.", "PBEsol+U single point (20 atoms, 160 k-points, spin-polarised): 36 s on 16 vCPUs (Intel Xeon).", "PBEsol+U search for the lowest filling of the orbitals, 2 runs (20 atoms, 12 k-points, spin-polarised, light settings): 21 to 33 s each on 4 vCPUs (Intel Xeon).", "PBEsol+U relaxation (20 atoms, 36 k-points, spin-polarised, 7 steps): 20 s on 16 vCPUs (Intel Xeon).", "PBEsol+U single point with band energies, 4 runs (20 atoms, 160 k-points, spin-polarised): from 27 s (bands at 97 k-points) to 61 s (bands at 90 k-points) on 16 vCPUs, summing to 2.5 min.", "PBEsol+U DFPT Γ-point phonons, permittivity and Born charges with their ground state (20 atoms, 60 k-points, further k-points of its own for the field's response, spin-polarised): 4.3 min on 16 vCPUs (AMD EPYC).", "PBEsol+U DFPT Γ-point phonons with their ground state (20 atoms, 240 k-points, spin-polarised): 4.6 h on 16 vCPUs (Intel Xeon).", "Together these used 103 vCPU-hours."]}}